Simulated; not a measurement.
{"formula": "Ba2FeSe3", "space_group": "Pnma", "property": "magnetic ground state among collinear orders", "method": {"name": "r²SCAN+rVV10", "program": "dft", "known_error": "On insulators without a U in our tests, it told rightly whether a magnet has a net moment or is an antiferromagnet in 124 of 135, missed measured ordered moments by 0.4 μB on average, and gave an order to 9 of 22 that really have none. Its competing phases and elements may have used any of our builds. Put on one zero, their energies agreed within 0.13 meV per atom in nine of ten, but about one magnetic run in fifty ended in another state."}, "notes": ["The moments are spins alone, and a site's is that within a sphere whose radius is about 0.4 of its atom's shortest bond.", "A label such as Se1 counts that element's sites, in the structure's order.", "r²SCAN's large moments can open a gap in a chalcogenide or pnictide of Fe, Co or Ni that is really a metal, as FeSe is, though a real gap may also be over twice as wide."], "caution": "Some of these results are doubtful; see the notes after them.", "values": {"magnetic_order": "antiferromagnetic", "kind_of_order_is_decided_in_this_method": true, "net_moment_μB_per_formula_unit": 0.0, "site_moments_μB": {"Fe": [3.3, -3.3], "Se1": [0.05, -0.05], "Se2": [0.06, -0.06]}, "list_of_orders": [{"order": "the ground state's order (spins opposed in all of the Fe–Fe pairs at 4.47 Å, half at 5.76 Å and none at 6.05 Å)", "energy_meV_per_magnetic_atom": -18.2}, {"order": "spins opposed in all of the Fe–Fe pairs at 4.47 Å, half at 5.76 Å and half at 6.05 Å", "energy_meV_per_magnetic_atom": -16.5}, {"order": "spins opposed in all of the Fe–Fe pairs at 4.47 Å, half at 5.76 Å and all at 6.05 Å", "energy_meV_per_magnetic_atom": -15.8}, {"order": "spins opposed in none of the Fe–Fe pairs at 4.47 Å, all at 5.76 Å and none at 6.05 Å", "energy_meV_per_magnetic_atom": -6.5}, {"order": "parallel spins", "energy_meV_per_magnetic_atom": 0}]}, "structure": {"cell": {"a": 8.944, "b": 4.454, "c": 17.68}, "sites": [["Ba", "4c", 0.0896, 0.25, 0.2091], ["Ba", "4c", 0.2537, 0.25, 0.9537], ["Fe", "4c", 0.1287, 0.25, 0.6346], ["Se", "4c", 0.1744, 0.25, 0.7721], ["Se", "4c", 0.3691, 0.25, 0.5684], ["Se", "4c", 0.4907, 0.25, 0.1049]], "relaxed_in": "r²SCAN+rVV10", "starting_structure": "a calculated one from the Open Quantum Materials Database"}, "ground_state": {"method": "r²SCAN+rVV10", "program": "dft", "energy_above_hull_meV_per_atom": 21}, "notes_on_the_results": {"notes": ["By their coarse meshes of k-points, the list's energies can be several meV off.", "Another structure of this formula, one from the Materials Project in space group Pnma too but with its atoms arranged differently, lies 5 meV per atom below the crystal.", "Spins are opposed in all of the Fe–Fe pairs at 4.45 Å and in half at 5.74 Å. The spins form (010) layers 2.2 Å apart, two up and two down.", "This is the lowest state found from 11 collinear starts. The list's distances and energies, per Fe, are from rougher runs with fewer k-points, on the structure relaxed from parallel spins. With the two compared states relaxed and with the full k-points, this state lies 19.7 meV per Fe below parallel spins. The list leaves out further states, from −6.3 up."]}}